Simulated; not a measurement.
{"formula": "K3Mn2S4", "space_group": "C2/c", "property": "magnetic ground state among collinear orders", "method": {"name": "r²SCAN+rVV10", "program": "dft", "known_error": "On metals of V to Ni other than oxides and halides in our tests, it told rightly whether a magnet has a net moment or is an antiferromagnet in 82 of 96, made strong magnets' net moments 14% too large on average, and gave moments to 13 of 22 that have no magnetic order. Its competing phases and elements may have used any of our builds. Put on one zero, their energies agreed within 0.13 meV per atom in nine of ten, but about one magnetic run in fifty ended in another state."}, "notes": ["The moments are spins alone, and a site's is that within a sphere whose radius is about 0.4 of its atom's shortest bond.", "A label such as S2 counts that element's sites, in the structure's order.", "Plain r²SCAN's moments in the antiferromagnetic metals that we tested were about right where the measured ones are large, but 1 to 2 μB too high where those are about 2 μB or less. Plain r²SCAN also gives moments, small or large, to many metals that have no magnetic order."], "caution": "Some of these results are doubtful; see the notes after them.", "values": {"magnetic_order": "antiferromagnetic", "kind_of_order_is_decided_in_this_method": true, "net_moment_μB_per_formula_unit": 0.0, "site_moments_μB": {"Mn": [3.8, -3.8], "S2": [0.04, -0.04]}, "list_of_orders": [{"order": "the ground state's order (spins opposed in all of the Mn–Mn pairs at 3.08 Å, none at 4.13 Å and all at 6.09 Å)", "energy_meV_per_magnetic_atom": -83}, {"order": "spins opposed in all of the Mn–Mn pairs at 3.08 Å, none at 4.13 Å and none at 6.09 Å", "energy_meV_per_magnetic_atom": -82}, {"order": "spins opposed in all of the Mn–Mn pairs at 3.08 Å, all at 4.13 Å and none at 6.09 Å", "energy_meV_per_magnetic_atom": -7.0}, {"order": "spins opposed in all of the Mn–Mn pairs at 3.08 Å, all at 4.13 Å and all at 6.09 Å", "energy_meV_per_magnetic_atom": -5.9}, {"order": "parallel spins", "energy_meV_per_magnetic_atom": 0}]}, "structure": {"cell": {"a": 13.733, "b": 10.281, "c": 6.468, "beta": 90.81}, "sites": [["K", "4e", 0, 0.1001, 0.25], ["K", "8f", 0.1146, 0.3659, 0.525], ["Mn", "8f", 0.2106, 0.1254, 0.9303], ["S", "8f", 0.125, 0.3174, 0.0124], ["S", "8f", 0.1681, 0.071, 0.5907]], "relaxed_in": "r²SCAN+rVV10", "starting_structure": "a calculated one from the Alexandria database"}, "ground_state": {"method": "r²SCAN+rVV10", "program": "dft", "energy_above_hull_meV_per_atom": 14}, "notes_on_the_results": {"notes": ["By their coarse meshes of k-points, the list's energies can be several meV off.", "Spins are opposed in all of the Mn–Mn pairs at 2.92 Å and in none at 4.14 Å. The spins form alternating (101) layers, 1.3 to 1.6 Å apart.", "This is the lowest state found from ten collinear starts. The list's distances and energies, per Mn, are from rougher runs with fewer k-points, on the structure relaxed from parallel spins. With the two compared states relaxed and with the full k-points, this state lies 106 meV per Mn below parallel spins. The list leaves out further states, from −5.0 up.", "The ground state's bands, in r²SCAN+rVV10, touch or overlap only slightly, and that functional can close a real gap."]}}